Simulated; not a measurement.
{"formula": "KGe3TaO9", "space_group": "P-6c2", "property": "Raman spectrum", "method": {"name": "harmonic modes at Γ, from force constants, Born charges and Raman tensors by perturbation theory in r²SCAN, with Placzek's formula for a powder's areas at 532 nm and 300 K, off resonance", "program": "The DFT code, with our own scripts for the modes, their symmetries and their areas", "known_error": "In our tests on 40 insulators, half of 110 measured Raman lines were met within 1.4%, and nine in ten within 7%; the line of largest area was the one that is measured strongest in 8 of 10 crystals (whose spectra we took from memory), and no efficiency was set against a measured one."}, "notes": ["Strongest means of largest area. Widths aren't calculated, and a narrow line may stand taller.", "Only a few kinds of bond are examined in naming a mode's motion, so it may also stretch others.", "Polar modes are given at their transverse frequencies, with only the Raman area that is scattered within about 15 cm⁻¹ of those. Their longitudinal and oblique waves scatter at other frequencies, and are left out of the lines, the total and the shares.", "Stability away from Γ wasn't calculated.", "The values leave out spin–orbit coupling.", "The remaining notes are on the crystal's structure and ground state.", "In a wide-gap oxide of Ti, V, Nb, Ta, Mo or W, the gap in r²SCAN is typically 0 to 15% below the measured edge of absorption, by our tests."], "caution": "Some of these results are doubtful; see the notes after them.", "values": {"lines_allowed_by_symmetry": 34, "strongest_line_cm-1": 465, "strongest_line_percent_of_area": 28, "strongest_line_efficiency_1e-9_per_cm_per_sr": 94, "total_efficiency_1e-9_per_cm_per_sr": 330, "lines": [{"frequency_cm-1": 73, "symmetry": "E″", "area_percent_of_strongest": 13, "kinetic_energy_and_motion": "O 56%, Ge 17%; turns Ge₃O₉ groups"}, {"frequency_cm-1": 80, "symmetry": "E″", "area_percent_of_strongest": "<1", "kinetic_energy_and_motion": "K 60%, O 18%"}, {"frequency_cm-1": 95, "symmetry": "E′", "area_percent_of_strongest": 2, "kinetic_energy_and_motion": "K 92%"}, {"frequency_cm-1": 104, "symmetry": "E″", "area_percent_of_strongest": 3, "kinetic_energy_and_motion": "Ta 50%, K 22%, O 18%"}, {"frequency_cm-1": 114, "symmetry": "E′", "area_percent_of_strongest": 1, "kinetic_energy_and_motion": "Ge 66%, O 33%; shifts Ge₃O₉ groups"}, {"frequency_cm-1": 116, "symmetry": "E″", "area_percent_of_strongest": 7, "kinetic_energy_and_motion": "O 67%, Ge 33%; turns Ge₃O₉ groups"}, {"frequency_cm-1": 153, "symmetry": "E′", "area_percent_of_strongest": 1, "kinetic_energy_and_motion": "Ge 38%, Ta 35%, O 27%"}, {"frequency_cm-1": 156, "symmetry": "A1′", "area_percent_of_strongest": 26, "kinetic_energy_and_motion": "Ge 82%, O 18%; turns Ge₃O₉ groups"}, {"frequency_cm-1": 162, "symmetry": "E″", "area_percent_of_strongest": "<1", "kinetic_energy_and_motion": "O 78%; bends Ge₃O₉ groups"}, {"frequency_cm-1": 176, "symmetry": "E″", "area_percent_of_strongest": 9, "kinetic_energy_and_motion": "O 95%; bends Ge₃O₉ groups"}, {"frequency_cm-1": 201, "symmetry": "E′", "area_percent_of_strongest": 6, "kinetic_energy_and_motion": "Ge 54%, O 46%; bends Ge₃O₉ groups"}, {"frequency_cm-1": 217, "symmetry": "E′", "area_percent_of_strongest": 5, "kinetic_energy_and_motion": "Ge 54%, O 37%; bends Ge₃O₉ groups"}, {"frequency_cm-1": 255, "symmetry": "A1′", "area_percent_of_strongest": 11, "kinetic_energy_and_motion": "O 67%, Ge 33%; bends Ge₃O₉ groups"}, {"frequency_cm-1": 266, "symmetry": "E″", "area_percent_of_strongest": 7, "kinetic_energy_and_motion": "O 70%, Ge 28%; bends Ge₃O₉ groups"}, {"frequency_cm-1": 266, "symmetry": "E′", "area_percent_of_strongest": "<1", "kinetic_energy_and_motion": "O 84%, Ge 15%; bends Ge₃O₉ groups"}, {"frequency_cm-1": 313, "symmetry": "E′", "area_percent_of_strongest": "<1", "kinetic_energy_and_motion": "O 78%; bends Ge₃O₉ groups"}, {"frequency_cm-1": 331, "symmetry": "E″", "area_percent_of_strongest": "<1", "kinetic_energy_and_motion": "O 85%; bends Ge₃O₉ groups"}, {"frequency_cm-1": 391, "symmetry": "A1′", "area_percent_of_strongest": 1, "kinetic_energy_and_motion": "Ge 52%, O 48%; bends Ge₃O₉ groups"}, {"frequency_cm-1": 391, "symmetry": "E′", "area_percent_of_strongest": 2, "kinetic_energy_and_motion": "O 88%; bends Ge₃O₉ groups"}, {"frequency_cm-1": 415, "symmetry": "E′", "area_percent_of_strongest": "<1", "kinetic_energy_and_motion": "O 86%; bends Ge₃O₉ groups"}, {"frequency_cm-1": 426, "symmetry": "E″", "area_percent_of_strongest": 1, "kinetic_energy_and_motion": "O 72%, Ge 28%; bends Ge₃O₉ groups"}, {"frequency_cm-1": 433, "symmetry": "E″", "area_percent_of_strongest": "<1", "kinetic_energy_and_motion": "O 67%, Ge 21%; bends Ge₃O₉ groups"}, {"frequency_cm-1": 465, "symmetry": "A1′", "area_percent_of_strongest": 100, "kinetic_energy_and_motion": "O 91%; bends Ge₃O₉ groups"}, {"frequency_cm-1": 514, "symmetry": "A1′", "area_percent_of_strongest": 68, "kinetic_energy_and_motion": "O 91%; stretches Ge–O symmetrically"}, {"frequency_cm-1": 547, "symmetry": "E′", "area_percent_of_strongest": "<1", "kinetic_energy_and_motion": "O 60%, Ge 40%; stretches Ge–O"}, {"frequency_cm-1": 551, "symmetry": "E′", "area_percent_of_strongest": 2, "kinetic_energy_and_motion": "O 59%, Ge 40%; stretches Ge–O"}, {"frequency_cm-1": 774, "symmetry": "E″", "area_percent_of_strongest": "<1", "kinetic_energy_and_motion": "O 87%; stretches Ge–O antisymmetrically"}, {"frequency_cm-1": 782, "symmetry": "E′", "area_percent_of_strongest": 4, "kinetic_energy_and_motion": "O 89%; stretches Ge–O"}, {"frequency_cm-1": 801, "symmetry": "E″", "area_percent_of_strongest": 71, "kinetic_energy_and_motion": "O 89%; stretches Ge–O antisymmetrically"}, {"frequency_cm-1": 802, "symmetry": "E′", "area_percent_of_strongest": 1, "kinetic_energy_and_motion": "O 90%; stretches Ge–O"}, {"frequency_cm-1": 837, "symmetry": "A1′", "area_percent_of_strongest": 1, "kinetic_energy_and_motion": "O 90%; stretches Ge–O antisymmetrically"}, {"frequency_cm-1": 919, "symmetry": "E′", "area_percent_of_strongest": "<1", "kinetic_energy_and_motion": "O 97%; stretches Ge–O"}, {"frequency_cm-1": 920, "symmetry": "E′", "area_percent_of_strongest": "<1", "kinetic_energy_and_motion": "O 97%; stretches Ge–O"}, {"frequency_cm-1": 971, "symmetry": "A1′", "area_percent_of_strongest": 12, "kinetic_energy_and_motion": "O 95%; stretches Ge–O symmetrically"}], "optical_modes_by_where_symmetry_allows_them": {"Raman": "7A1′ + 12E″", "infrared": "6A2″", "Raman and infrared": "15E′", "neither Raman nor infrared": "5A1″ + 9A2′"}, "mean_electronic_permittivity": 3.01}, "structure": {"cell": {"a": 6.99, "c": 10.215}, "sites": [["K", "2a", 0, 0, 0], ["Ge", "6k", 0.4485, 0.0429, 0.25], ["Ta", "2c", "1/3", "2/3", 0], ["O", "6k", 0.4013, 0.2676, 0.25], ["O", "12l", 0.1066, 0.429, 0.1099]], "relaxed_in": "r²SCAN", "starting_structure": "a measured one from the Crystallography Open Database"}, "ground_state": {"method": "r²SCAN", "program": "dft", "energy_above_hull_meV_per_atom": 12, "magnetic_order": "none"}, "notes_on_the_results": {"notes": ["The line at 801 cm⁻¹ is 71% as strong as the strongest, so the calculation's error could make them change places.", "In the vibration at 465 cm⁻¹, with the largest move of an atom taken as 0.1 Å, the first-order changes of length include −0.01 to +0.04 Å for Ge–O (1.73 to 1.76 Å long, and changing most at 1.73), +0.04 Å for Ta–O (1.97 Å long) and −0.10 Å for K–O (2.93 Å long).", "For the three strongest lines, the sites with at least 15% of the kinetic energy are: O2 (88%) in the A1′ line at 465 cm⁻¹; O2 (89%) in the E″ line at 801 cm⁻¹; O1 (89%) in the A1′ line at 514 cm⁻¹. An element's sites are numbered in the structure's order."]}, "run_times": {"this_property": ["r²SCAN DFPT Γ-point phonons, permittivity and Born charges with their ground state (28 atoms, 48 k-points, further k-points of its own for the field's response): 1.8 min on 16 vCPUs (AMD EPYC).", "r²SCAN DFPT Raman tensors and χ⁽²⁾ with their ground state (28 atoms, 18 k-points, further k-points of its own for the field's response): 1.9 min on 16 vCPUs (Intel Xeon).", "Together these used 58 vCPU-minutes."]}}